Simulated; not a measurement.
{"formula": "NaReH2Cl8", "space_group": "P-1", "property": "electric field gradients and quadrupole couplings", "method": {"name": "r²SCAN+rVV10", "program": "dft", "known_error": "In our tests on 74 crystals, none a known magnet or with a U, 83 quadrupole couplings lay typically 10% from the measured ones, but small ones can be far off, and in four salts with nearly degenerate d orbitals Fe's Mössbauer splittings were mostly 1.6 to 3 times too large."}, "notes": ["The gradients are for atoms at rest. Vzz is the tensor's principal value of largest size. A coupling is the size of eQVzz/h, for the isotope's tabulated quadrupole moment Q (Stone, IAEA, INDC(NDS)-0833, 2021). A site's number counts its element's sites in the structure's order. The gradients are calculated with harder PAW data than usual, which can change the gradients at elements other than Re by about a tenth.", "Spin–orbit coupling is left out, which can move the gradients at and beside Re. In our tests it moved some heavy elements' by next to nothing, and Bi's in Bi₂Se₃ by over half.", "The gradients are those of the magnetic state, whose order, uneven filling of the orbitals or slight distortion can give a site a gradient or an asymmetry that the structure's symmetry forbids. Where it makes a site's atoms differ, the largest is given. An NQR line leaves out the hyperfine field of that order, which would split it.", "Our tests had no ²H.", "The remaining notes are on the crystal's structure and ground state.", "The crystal's structure is within 0.1 Å of space group C2/m.", "Without a U, the gap in r²SCAN+rVV10 of a compound with moments on an open d shell can be several times too narrow.", "The magnetic orders were compared without spin–orbit coupling, which is strong on Re, and can change which is lowest.", "r²SCAN+rVV10 can choose the wrong magnetic order, or give one to a crystal that really has none."], "caution": "The crystal's structure or ground state is in some doubt; see the notes after the results.", "values": {"sites": {"Na": {"Vzz_1e21_V_per_m2": -0.43, "asymmetry": 0.43, "isotope": "23Na", "quadrupole_coupling_size_MHz": 1.09, "highest_NQR_line_MHz": 0.559}, "Re": {"Vzz_1e21_V_per_m2": -19.1, "asymmetry": 0.28, "Vzz_axis": "at 89° to its shortest bond (to Cl)", "isotope": "187Re", "quadrupole_coupling_size_MHz": 897, "highest_NQR_line_MHz": 265}, "H": {"Vzz_1e21_V_per_m2": 2.25, "asymmetry": 0.02, "isotope": "2H", "quadrupole_coupling_size_MHz": 0.155, "highest_NQR_line_MHz": 0.117}, "Cl1": {"Vzz_1e21_V_per_m2": 14.0, "asymmetry": 0.28, "isotope": "35Cl", "quadrupole_coupling_size_MHz": 27.6, "highest_NQR_line_MHz": 14.0}, "Cl2": {"Vzz_1e21_V_per_m2": 12.0, "asymmetry": 0.55, "isotope": "35Cl", "quadrupole_coupling_size_MHz": 23.6, "highest_NQR_line_MHz": 12.4}, "Cl3": {"Vzz_1e21_V_per_m2": 15.4, "asymmetry": 0.08, "isotope": "35Cl", "quadrupole_coupling_size_MHz": 30.4, "highest_NQR_line_MHz": 15.2}, "Cl4": {"Vzz_1e21_V_per_m2": 29.7, "asymmetry": 0.13, "isotope": "35Cl", "quadrupole_coupling_size_MHz": 58.6, "highest_NQR_line_MHz": 29.4}}}, "structure": {"cell": {"a": 6.053, "b": 6.068, "c": 7.676, "alpha": 88.72, "beta": 87.92, "gamma": 73.86}, "sites": [["Na", "1a", 0, 0, 0], ["Re", "1b", 0, 0, 0.5], ["H", "2i", 0.2815, 0.2878, 0.1867], ["Cl", "2i", 0.2328, 0.7753, 0.2872], ["Cl", "2i", 0.2368, 0.2373, 0.4946], ["Cl", "2i", 0.2255, 0.769, 0.7125], ["Cl", "2i", 0.2898, 0.2903, 0.0174]], "relaxed_in": "r²SCAN+rVV10", "starting_structure": "a calculated one from the Alexandria database"}, "ground_state": {"method": "r²SCAN+rVV10", "program": "dft", "energy_above_hull_meV_per_atom": 10, "magnetic_order": "antiferromagnetic", "kind_of_order_is_decided_in_this_method": false}, "notes_on_the_results": {"notes": ["By Löwdin's projections, Re's d orbitals hold 5.20 electrons, and dxy + dx²−y² − (dxz + dyz)/2 − dz² is −0.35, with z along the axis of Vzz. These counts move charge from anions to cations, so they compare only between sites with like neighbours, and to about 0.03 electron. A positive imbalance makes Vzz more positive, but uneven p orbitals, which aren't counted, often outweigh it.", "The remaining notes are on the crystal's structure and ground state.", "The crystal's relaxation moved far from the starting structure.", "The magnetic order is undecided, since the lowest states are too close to rank with confidence."]}, "run_times": {"this_property": ["r²SCAN+rVV10 single point with electric field gradients (24 atoms, 72 k-points, spin-polarised, 800 eV cutoff): 95 s on 16 vCPUs (AMD EPYC).", "r²SCAN+rVV10 single point (24 atoms, 72 k-points, spin-polarised): 62 s on 16 vCPUs (AMD EPYC).", "Together these used 42 vCPU-minutes."]}}